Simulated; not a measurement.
{"formula": "C6H16F6N2OTi", "space_group": "P-1", "property": "spin–orbit splittings at the band edges", "method": {"name": "r²SCAN with spin–orbit coupling", "program": "dft", "known_error": "In our tests on 11 semiconductors with no atom heavier than tellurium, r²SCAN's split-off energies were typically 5% under the measured ones (in Carrier and Wei, arXiv:cond-mat/0403409), while its gaps are usually too narrow, and its spin splittings have had only one test against measurement (Sakano et al., arXiv:1205.3005)."}, "notes": ["The bands, and so the gap, were made self-consistent with spin–orbit coupling, with no atom moved.", "The crystal has an inversion, which with time reversal keeps every level twofold, so no band's spins are split.", "Coordinates of k are in the reciprocal axes of the conventional cell.", "The remaining notes are on the crystal's structure and ground state.", "In a crystal of molecules, the gap in r²SCAN+rVV10 was typically 35 to 45% narrower than by G₀W₀ in our tests."], "structure": {"cell": {"a": 6.658, "b": 6.673, "c": 12.976, "alpha": 81.11, "beta": 87.5, "gamma": 64.57}, "sites": [["N", "2i", 0.2572, 0.2554, 0.1721], ["N", "2i", 0.4596, 0.3573, 0.2961], ["H", "2i", 0.0087, 0.3499, 0.2822], ["H", "2i", 0.0253, 0.4369, 0.8266], ["H", "2i", 0.1586, 0.5482, 0.3669], ["H", "2i", 0.1672, 0.2191, 0.1208], ["H", "2i", 0.2126, 0.6821, 0.2461], ["H", "2i", 0.2127, 0.5072, 0.5751], ["H", "2i", 0.2843, 0.9719, 0.2774], ["H", "2i", 0.3038, 0.5018, 0.0668], ["H", "2i", 0.2754, 0.7797, 0.8024], ["H", "2i", 0.352, 0.9835, 0.6446], ["H", "2i", 0.3744, 0.1403, 0.4038], ["H", "2i", 0.4577, 0.3269, 0.5751], ["H", "2i", 0.4246, 0.4814, 0.8282], ["H", "2i", 0.4533, 0.5942, 0.6549], ["H", "2i", 0.5039, 0.2216, 0.0603], ["H", "2i", 0.4727, 0.0598, 0.7958], ["Ti", "1a", 0, 0, 0], ["Ti", "1b", 0, 0, 0.5], ["C", "2i", 0.0925, 0.4318, 0.2299], ["C", "2i", 0.2203, 0.5247, 0.2885], ["C", "2i", 0.392, 0.0509, 0.2473], ["C", "2i", 0.4086, 0.3411, 0.1121], ["C", "2i", 0.439, 0.6393, 0.809], ["C", "2i", 0.4754, 0.1276, 0.3348], ["O", "2i", 0.3447, 0.4187, 0.6197], ["F", "2i", 0.037, 0.2664, 0.4886], ["F", "2i", 0.0417, 0.9525, 0.6442], ["F", "2i", 0.064, 0.7262, 0.9518], ["F", "2i", 0.1414, 0.0837, 0.886], ["F", "2i", 0.2673, 0.8722, 0.0779], ["F", "2i", 0.3074, 0.8343, 0.4848]], "relaxed_in": "r²SCAN+rVV10", "starting_structure": "a measured one from the Crystallography Open Database"}, "values": {"r²SCAN_gap_without_the_coupling_eV": 4.7, "r²SCAN_gap_with_the_coupling_eV": 4.7, "valence_top_at": "near k = (0.5, 0.17, −0.33)", "conduction_bottom_at": "zone-boundary point k = (0.5, 0.5, 0)", "valence_spin_splitting_meV": 0, "valence_spin_splitting_coefficient_α_eV_Å": 0, "conduction_spin_splitting_meV": 0, "conduction_spin_splitting_coefficient_α_eV_Å": 0}, "ground_state": {"method": "r²SCAN+rVV10", "program": "dft", "energy_above_hull_meV_per_atom": 117, "magnetic_order": "none"}, "notes_on_the_results": {"notes": ["Without the coupling, neither edge is a threefold level that lies clear of the other bands, so no split-off energy is given.", "The remaining notes are on the crystal's structure and ground state.", "Its volume ends 7% smaller than in the measured structure from which it began. The calculation leaves out thermal and zero-point expansion."]}, "run_times": {"this_property": ["r²SCAN single point, 2 runs (64 atoms): 22 s (24 k-points) and 36 s (96 k-points) on 16 vCPUs (Intel Xeon).", "r²SCAN single point with band energies, 2 runs (64 atoms, 24 k-points): 12 s (bands at 46 k-points) and 99 s (bands at 87 k-points) on 16 vCPUs.", "r²SCAN+SOC single point with band energies (64 atoms, 24 k-points, with a search for the band edges over many further k-points): 46 s on 16 vCPUs (Intel Xeon).", "Together these used 57 vCPU-minutes."]}}